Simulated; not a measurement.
{"molecule": "HfH(NMe2)2", "what": "The cross section and rate for the ionisation of bis(dimethylamido)hydridohafnium by electrons, with its polarisability, in the gas", "formula": "C4H13HfN2", "ligands": {"NMe2": "dimethylamido"}, "about": "Each species is calculated as one molecule in vacuum, in its lowest form found. Molecules are chosen to fill series, and some have never been made.", "series": ["The ions of MH(NMe2)2, in the gas", "The ions of Hf(NMe2)2X, in the gas", "The ions of HfHX2, in the gas", "The ions of HfH₃₋ₙ(NMe2)ₙ, in the gas", "The ions of HfH(NMe2)ₙ, in the gas"], "method": {"structure": "The lowest form found of the neutral, a doublet, from starts that the learned potential OrbMol-v2 proposed. It was relaxed in ωB97X-D3(BJ), in PySCF.", "cross_section": "The binary-encounter-Bethe (BEB) model of Kim and Rudd (Phys. Rev. A 50, 3954), a formula with no fitted constant, on the binding and kinetic energies of Hartree–Fock orbitals from PySCF 2.15.1. Those are in def2-TZVP. The level with the largest share (100%) of the orbital that ωB97X-D3(BJ)'s ion lacks is moved to ωB97M-V's vertical ionisation energy, as is any that lies above that, and the others keep Hartree–Fock's energies, which are often too deep. The rates depend strongly on those levels, so they're rougher than the peak. It's the total over all the ions that a collision gives, but leaves out excitation followed by autoionisation. Orbitals of like energies are listed together. Atoms beyond Ne have that basis uncontracted, and SBKJC core potentials, after Huo and Kim (Chem. Phys. Lett. 319, 576). Ionisation from those cores is left out.", "on_G₀W₀'s_levels": "The same sum, on ωB97X-D3(BJ)'s orbitals in that basis, with their binding energies from PySCF's G₀W₀ (density-fitted, by analytic continuation), and with no level moved. Each estimates a band of the photoelectron spectrum, without spin–orbit coupling, though beyond about 20 eV a real band often breaks up into satellites. Levels that DFT puts deeper than 40 eV only keep DFT's energies, and are marked so. A level's make-up is Löwdin's, in the free atoms' orbitals. Each spin has levels of its own, which only roughly stand for the ion's multiplets.", "dipole_and_polarisability": "ωB97M-V without its VV10 term, in PySCF, with all electrons in x2c-TZVPPall and diffuse functions. The polarisability is the electronic part alone, from the dipole in small static fields."}, "checks_against_measurements": ["On 1 measured peak cross section of a transition metal's compound, BEB on Hartree–Fock's levels is off by 0.30 Å² (2.0%), but that is too few to judge. BEB on G₀W₀'s levels is off by 9.7%.", "The rates, and the cross sections away from the peak, aren't checked.", "On 23 measured first photoelectron bands of transition metals' compounds (mostly closed shells), G₀W₀ is off by a mean of 0.25 eV (2.6%) and at most 0.7 eV, which passes the limit of 5% that was set beforehand. Their deeper levels aren't checked.", "On 16 measured polarisabilities (of hydrides, halides, three metallocenes and OsO4), ωB97M-V is off by a mean of 0.31 Å³ (3.6%), which passes the limit of 6% that was set beforehand, as do its trends. It had no case like this one, so this counts as unchecked."], "vertical_ionisation_energy_eV": {"ωB97M-V": 5.89, "PBE0-D3(BJ)": 5.91, "r²SCAN-D4": 5.99, "B2GP-PLYP-D3(BJ)": 5.82, "CCSD(T)": 5.86}, "Hartree–Fock_orbitals_[binding_eV,kinetic_eV,electrons]": [[6.8, 23.7, 1, "moved to the ionisation energy"], [9.2, 37.8, 1], [9.5, 38.8, 2], [9.7, 39.3, 1], [10.7, 17.7, 2], [12.5, 41.0, 4], [14.0, 33.3, 4], [14.7, 27.3, 4], [16.4, 33.9, 4], [16.8, 26.0, 4], [16.8, 29.3, 2], [17.4, 28.0, 2], [22.4, 39.9, 4], [25.9, 36.7, 4], [31.9, 47.2, 4], [43.2, 43.7, 2], [44.2, 42.6, 4], [80.4, 33.0, 2], [306.2, 436.0, 8], [422.5, 601.9, 4]], "BEB_cross_section_Å²": {"8 eV": 0.599, "10 eV": 1.23, "12 eV": 2.35, "15 eV": 4.41, "20 eV": 8.71, "30 eV": 14.9, "50 eV": 19.8, "70 eV": 20.8, "100 eV": 20.1, "200 eV": 15.9, "500 eV": 9.27, "1000 eV": 5.61}, "its_peak": {"eV": 72, "Å²": 20.8}, "BEB_rate_coefficient_for_Maxwellian_electrons_m³_per_s": {"kT = 2 eV": {"value": 1.7e-15, "with_the_methods'_highest_and_lowest_ionisation_energies": [1.6e-15, 1.8e-15]}, "kT = 3 eV": {"value": 8.1e-15, "with_the_methods'_highest_and_lowest_ionisation_energies": [7.8e-15, 8.2e-15]}, "kT = 5 eV": {"value": 3.7e-14, "with_the_methods'_highest_and_lowest_ionisation_energies": [3.7e-14, 3.8e-14]}, "kT = 10 eV": {"value": 1.6e-13, "with_the_methods'_highest_and_lowest_ionisation_energies": [1.6e-13, 1.6e-13]}}, "on_G₀W₀'s_levels": {"G₀W₀_levels_[binding_eV,kinetic_eV,electrons,make-up]": [[5.9, 23.8, 1, "69% Hf 5d, 29% Hf 6s"], [8.5, 40.0, 2, "70% N 2p"], [8.8, 39.3, 2, "60% N 2p"], [9.9, 18.9, 2, "63% H 1s"], [11.3, 42.8, 3, "43% N 2p"], [11.5, 40.4, 1, "41% N 2p, 22% C 2p"], [13.2, 33.6, 4, "52% C 2p, 33% H 1s"], [14.0, 28.0, 4, "59% C 2p, 38% H 1s"], [15.2, 35.1, 4, "48% C 2p, 29% N 2p"], [15.5, 26.3, 4, "52% C 2p, 25% H 1s"], [15.6, 29.5, 2, "51% C 2p, 25% H 1s"], [16.1, 28.1, 2, "46% C 2p, 22% H 1s"], [20.0, 40.9, 4, "32% H 1s, 22% C 2p"], [23.0, 37.9, 4, "48% C 2s, 31% H 1s"], [27.2, 47.8, 4, "41% N 2s, 27% C 2s"], [39.1, 43.5, 2, "98% Hf 5p"], [40.1, 42.8, 4, "97% Hf 5p", "DFT's"], [72.1, 33.5, 2, "97% Hf 5s", "DFT's"], [280.2, 435.5, 8, "99% C 1s", "DFT's"], [391.5, 601.4, 4, "100% N 1s", "DFT's"]], "BEB_cross_section_Å²": {"8 eV": 0.575, "10 eV": 1.54, "12 eV": 3.04, "15 eV": 5.62, "20 eV": 10.7, "30 eV": 17.6, "50 eV": 22.8, "70 eV": 23.6, "100 eV": 22.6, "200 eV": 17.7, "500 eV": 10.2, "1000 eV": 6.18}, "its_peak": {"eV": 68, "Å²": 23.6}, "BEB_rate_coefficient_for_Maxwellian_electrons_m³_per_s": {"kT = 2 eV": 2e-15, "kT = 3 eV": 9.9e-15, "kT = 5 eV": 4.5e-14, "kT = 10 eV": 1.9e-13}, "agreement": "Its first level, at 5.94 eV, is 1% above ωB97M-V's vertical ionisation energy without its spin–orbit shift. Its peak is 13% above that on Hartree–Fock's levels, and its rate at kT = 3 eV is 22% above theirs."}, "in_ωB97M-V": {"dipole_moment_D": 1.83, "mean_polarisability_Å³": 19.3}, "atoms_in_ωB97X-D3(BJ)_Å": "Hf 0.000 0.000 0.000; H -1.247 -0.636 1.283; C 0.262 2.540 1.388; N 0.768 1.855 0.212; C 1.710 2.633 -0.560; H 1.069 2.800 2.098; H -0.281 3.469 1.128; H -0.452 1.892 1.935; H 2.056 2.060 -1.436; H 1.259 3.572 -0.934; H 2.603 2.905 0.035; C -0.140 -2.486 -1.495; N 0.526 -1.198 -1.538; C 1.421 -1.036 -2.661; H -0.811 -2.546 -0.614; H -0.768 -2.662 -2.389; H 0.578 -3.325 -1.410; H 0.888 -1.127 -3.627; H 1.895 -0.042 -2.636; H 2.230 -1.792 -2.654", "run_times": ["ωB97X-D3(BJ) relaxations of a neutral species, with its vibrations, and its single points in four functionals and with spin–orbit coupling, and its ions at that structure, its Hartree–Fock orbitals and its dipole in small fields, in PySCF (20 atoms): 1,708 s on 8 vCPUs (AMD EPYC).", "ωB97X-D3(BJ) single points of a neutral and its cation, with the neutral's Hartree–Fock orbitals and G0W0 levels, in PySCF (20 atoms): 202 s on 8 vCPUs (AMD EPYC)."]}